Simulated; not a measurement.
{"formula": "BiSF", "space_group": "Pnma", "property": "refractive index and optical absorption", "method": {"name": "r²SCAN with spin–orbit coupling, by independent particles, with the shift that would give HSE06's gap without the coupling, and without excitons, local fields or phonons", "program": "dft", "known_error": "In our tests it missed 15 measured gaps of compounds of Tl, Pb or Bi by 0.4 eV on average, mostly too low, and eight refractive indices were 4% too high."}, "notes": ["Each transition is smeared by 0.1 eV, which limits how well an onset is placed.", "Local fields would lower the index and the absorption most for light polarised perpendicular to its layers. In our tests on four layered semiconductors, that index less the one within the layers was 0.2 to 0.6 too high, so a large birefringence may be half the real one, and a small one many times too small or of the wrong sign.", "The remaining notes are on the crystal's structure and ground state.", "Without spin–orbit coupling, the gap in r²SCAN+rVV10 of a compound of Pb, Bi or Po can be far wider than the real one, as it is in PbTe and Bi₂Te₃.", "With spin–orbit coupling a gap in r²SCAN+rVV10 is usually too narrow, so it needn't be nearer the real one than the gap without."], "structure": {"cell": {"a": 6.697, "b": 3.915, "c": 8.539}, "sites": [["Bi", "4c", 0.244, 0.25, 0.0888], ["S", "4c", 0.0314, 0.25, 0.8259], ["F", "4c", 0.1333, 0.25, 0.4541]], "relaxed_in": "r²SCAN+rVV10", "starting_structure": "a calculated one from the Alexandria database"}, "values": {"refractive_index_at_long_wavelengths": 2.97, "electronic_permittivity": 8.83, "refractive_index_at_589_nm": 3.43, "refractive_index_at_589_nm_by_polarisation": {"along a": 3.48, "along b": 3.46, "along c": 3.35}, "birefringence_at_long_wavelengths": 0.113, "birefringence_at_589_nm": 0.133, "abbe_number": null, "onset_of_direct_absorption_at_1_per_μm_eV": 2.3, "onset_above_band_gap_eV": 0.12, "onset_of_direct_absorption_at_10_per_μm_eV": 2.54, "direct_absorption_at_589_nm_per_μm": 0, "efficiency_of_an_ideal_solar_cell_0.5_μm_thick_by_direct_absorption_percent": 15.2}, "ground_state": {"method": "r²SCAN+rVV10", "program": "dft", "energy_above_hull_meV_per_atom": 3, "magnetic_order": "none"}, "notes_on_the_results": {"notes": ["Every transition is moved up by 0.42 eV, which without the coupling would make the least direct gap 2.80 eV, as in HSE06. The coupling narrows r²SCAN's least direct gap by 0.50 eV, to 1.88 eV, which the shift makes 2.30 eV. It narrows r²SCAN's band gap by 0.50 eV, and the same change turns the 2.68 eV in HSE06 into 2.18 eV.", "The polarisations' onsets lie close together: their spread, from where one reaches 1 per μm to where all do, is 0.03 eV.", "Up to 9 eV, the mean ε₂, smoothed, has peaks of 15 at 4.1 eV and 11 at 5.3 eV.", "The mean index rises by 0.5566 from 656 to 486 nm, for an Abbe number of 4.4, which doesn't count, since the crystal absorbs at or near those wavelengths.", "Sunlight (AM1.5G) offers 11.0 mA/cm² above the band gap of 2.18 eV, of which a film 500 nm thick on a mirror, with no reflection at its front, absorbs 8.8 by direct transitions. With only the radiative loss of a perfect absorber with that gap, a film's efficiency would be 15.2%.", "Without the coupling, by the same functional and shift, absorption would reach 1 per μm at 2.87 eV, which is 0.19 eV above its band gap of 2.68 eV; the spread between polarisations would be 0.21 eV; the index at 589 nm would be 3.08; the Abbe number would be 9.1; a film's efficiency would be 5.8%."]}, "run_times": {"this_property": ["r²SCAN single point, 2 runs (12 atoms): 11 s (54 k-points) and 13 s (168 k-points) on 4 vCPUs (AMD EPYC).", "r²SCAN single point with band energies (12 atoms, 54 k-points, bands at 86 k-points): 9 s on 16 vCPUs (AMD EPYC).", "r²SCAN single point with band energies, 2 runs (12 atoms, 54 k-points): 7 s (bands at 10 k-points) and 16 s (bands at 44 k-points) on 4 vCPUs (AMD EPYC).", "HSE06 single point with band energies (12 atoms, 54 k-points, bands at 11 k-points): 28 s on 16 vCPUs (AMD EPYC).", "r²SCAN+SOC single point with band energies (12 atoms, 54 k-points, with a search for the band edges over many further k-points): 13 s on 16 vCPUs (AMD EPYC).", "r²SCAN+SOC single point with independent-particle optics (12 atoms, 72 k-points, 4,608-point k-mesh for the optics, 90 empty bands): 30 min on 32 vCPUs (AMD EPYC).", "r²SCAN single point with independent-particle optics (12 atoms, 72 k-points, 4,608-point k-mesh for the optics, 45 empty bands): 3.5 min on 16 vCPUs (AMD EPYC).", "r²SCAN single point with independent-particle optics (12 atoms, 90 k-points, 45 empty bands): 3.0 min on 4 vCPUs (AMD EPYC).", "Together these used 17 vCPU-hours."]}}